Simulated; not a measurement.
{"material": "amorphous GaNbO₄ on 4H-SiC", "family": "amorphous insulators on GaN and silicon carbide", "design": {"channel": "4H-SiC", "host": "Nb", "guest": "Ga", "share": 0.5, "nitrogen": 0}, "what": "one cell of amorphous GaNbO₄", "formula": "Ga18Nb18O72", "method": "Quenched from the melt with the learned potential PET-MAD, which also gave the vibrations, and relaxed with its cell in r²SCAN (our DFT code). The gap with vibrations is from one snapshot, so its difference from the gap at rest is noisy. A gap is at Γ. It passes over one filled level for every 20 anions, and up to as many empty ones that are spread over fewer than ten atoms. Our DFT code is version 0.2.0, and VASP is version 6.6.1, in our patched build r10. PET-MAD gives forces in two ways, as the gradient of its energy and by a quicker direct prediction, which needn't agree with it. This cell was quenched with the gradient, and the glasses in the method's own check against measurements with the direct forces. The optical permittivity is from r²SCAN in VASP.", "check_against_measurements": {"summary": "Barriers for holes were compared with 18 photoemission values from three groups, mostly of simple oxides on GaN. A change of insulator within one group's values was 0.63 eV off, against 1.03 eV for predicting no change, but among the metal oxides alone it was hardly better than predicting no change. Barriers for electrons failed the same check (1.6 eV off, no better than no change), and oxynitrides, the interface's own dipole and the other properties are unchecked.", "properties": {"barrier for holes": {"bar": "missed, with an error in a change of 0.63 eV, where 0.5 was allowed and predicting no change gives 1.03", "least_change_taken_as_resolved": "0.65 eV"}}, "failed": {"barrier for electrons": "an error in a change of 1.63 eV, against a bar of 0.50 and 1.60 for predicting no change"}}, "known_limit": "Against 12 measured cases on GaN and SiC, ten of this method's conduction edges were within about 0.8 eV, as often high as low. MgO's was about 3 eV too low, and that of an oxide of Al and Ti 1.5 eV too high. So a change in the barrier for electrons between insulators was no better than predicting none.", "caveats": ["By our own rule, a cell is partly crystallised if its cations' strongest Bragg peak is over half a perfect crystal's. Glassy ones have 0.15 to 0.4 of it, and some lie between.", "The hybrid's gaps of these glasses can miss those of real films by about 2 eV either way. Silica's is 9.9 eV against a measured 8.9 (Afanas'ev and Stesmans, 2000), and MgO's barriers on GaN are 2.3 eV for holes and 0.1 for electrons, against a measured 1.2 and 2.8 (Supardan and colleagues, 2019)."], "quench_ps": 15.0, "partly_crystallised": false, "density_g_cm3": 4.357, "optical_permittivity_zz": 3.852, "gap_ev": {"r2scan": 3.65, "hse06": 4.732, "dielectric_dependent_pbe0": 5.588, "dielectric_dependent_pbe0_with_vibrations": 5.46}, "cations": {"Ga": {"anions_around": 4.333, "median_bond_angstrom": 1.863}, "Nb": {"anions_around": 5.611, "median_bond_angstrom": 1.958}}, "largest_force_left_ev_angstrom": 0.058, "structure_from_learned_potential": {"lattice_angstrom": [[11.613, 0.0, 0.0], [0.0, 11.613, 0.0], [0.0, 0.0, 11.613]], "sites_fractional": [["Nb", 0.7247, 0.733, 0.4622], ["Ga", 0.2666, 0.3083, 0.125], ["Nb", 0.9116, 0.6207, 0.0372], ["O", 0.2804, 0.635, 0.3424], ["Ga", 0.3485, 0.1029, 0.3048], ["O", 0.4747, 0.7221, 0.2225], ["Ga", 0.5811, 0.4002, 0.7963], ["O", 0.3572, 0.5434, 0.5341], ["O", 0.6899, 0.5785, 0.3752], ["O", 0.3876, 0.7336, 0.8988], ["O", 0.2558, 0.2941, 0.9683], ["Nb", 0.8122, 0.3158, 0.9897], ["O", 0.8202, 0.4766, 0.0509], ["O", 0.9302, 0.4814, 0.6793], ["O", 0.5336, 0.4184, 0.494], ["O", 0.9329, 0.217, 0.7078], ["O", 0.1812, 0.0825, 0.282], ["O", 0.3928, 0.9285, 0.0733], ["Ga", 0.7243, 0.0672, 0.1189], ["Nb", 0.1267, 0.9465, 0.3767], ["Ga", 0.5012, 0.8668, 0.1744], ["Ga", 0.0637, 0.1578, 0.1988], ["O", 0.6583, 0.394, 0.9385], ["O", 0.927, 0.6542, 0.891], ["Nb", 0.6132, 0.1365, 0.8506], ["O", 0.0089, 0.7441, 0.69], ["O", 0.4801, 0.5539, 0.04], ["Ga", 0.1978, 0.5548, 0.0377], ["Nb", 0.2552, 0.6736, 0.506], ["O", 0.2461, 0.7195, 0.6803], ["O", 0.1697, 0.8033, 0.4353], ["O", 0.3949, 0.2227, 0.4001], ["O", 0.1338, 0.2983, 0.2134], ["O", 0.2818, 0.9011, 0.8491], ["O", 0.6351, 0.444, 0.1791], ["Nb", 0.9632, 0.6163, 0.6024], ["O", 0.8788, 0.6765, 0.4736], ["Nb", 0.9432, 0.1072, 0.5949], ["O", 0.6703, 0.829, 0.3451], ["Nb", 0.6409, 0.5343, 0.0455], ["Nb", 0.6201, 0.4435, 0.3445], ["O", 0.949, 0.3389, 0.9142], ["O", 0.1506, 0.8647, 0.0529], ["O", 0.0517, 0.2219, 0.5184], ["O", 0.8344, 0.9745, 0.0542], ["Nb", 0.0683, 0.323, 0.3936], ["Nb", 0.9025, 0.8328, 0.7838], ["O", 0.2814, 0.6818, 0.0945], ["O", 0.6327, 0.6148, 0.8894], ["O", 0.8081, 0.2183, 0.1137], ["O", 0.3627, 0.1772, 0.1545], ["Nb", 0.0081, 0.9236, 0.0766], ["O", 0.4438, 0.0952, 0.8901], ["O", 0.7264, 0.6701, 0.0802], ["O", 0.6384, 0.9062, 0.1117], ["O", 0.139, 0.3814, 0.7515], ["O", 0.9563, 0.2066, 0.3073], ["O", 0.1126, 0.5977, 0.5416], ["O", 0.3454, 0.3238, 0.6306], ["O", 0.2189, 0.3867, 0.422], ["O", 0.5976, 0.1201, 0.0324], ["Ga", 0.6269, 0.933, 0.634], ["O", 0.551, 0.9904, 0.5051], ["O", 0.3826, 0.9616, 0.6725], ["Ga", 0.9852, 0.3559, 0.7592], ["Nb", 0.3715, 0.7922, 0.7372], ["Ga", 0.2936, 0.8222, 0.9995], ["O", 0.8012, 0.6862, 0.6955], ["O", 0.4594, 0.6333, 0.7329], ["O", 0.0259, 0.9212, 0.2509], ["O", 0.6324, 0.5064, 0.6944], ["O", 0.5566, 0.8224, 0.7267], ["O", 0.3885, 0.7804, 0.5385], ["Ga", 0.3991, 0.9367, 0.5164], ["Nb", 0.3731, 0.5969, 0.2194], ["Ga", 0.8057, 0.1913, 0.352], ["O", 0.4828, 0.9961, 0.2747], ["O", 0.7549, 0.8176, 0.8679], ["O", 0.2472, 0.1745, 0.7716], ["O", 0.7435, 0.8619, 0.5586], ["O", 0.6071, 0.6745, 0.5609], ["O", 0.0384, 0.0824, 0.0688], ["O", 0.9099, 0.7756, 0.0968], ["O", 0.4281, 0.4197, 0.8303], ["O", 0.7198, 0.0756, 0.2827], ["O", 0.5719, 0.2503, 0.7508], ["Ga", 0.3226, 0.0444, 0.7971], ["Ga", 0.7545, 0.8305, 0.0337], ["Ga", 0.6191, 0.9799, 0.359], ["Nb", 0.3675, 0.3588, 0.4832], ["O", 0.91, 0.9712, 0.6929], ["O", 0.9744, 0.4356, 0.4188], ["O", 0.7171, 0.3187, 0.3643], ["O", 0.2497, 0.5231, 0.896], ["O", 0.9846, 0.8876, 0.9026], ["O", 0.6616, 0.0273, 0.7513], ["Ga", 0.4409, 0.0818, 0.0512], ["Ga", 0.4017, 0.5718, 0.89], ["O", 0.2831, 0.4649, 0.1435], ["O", 0.4537, 0.477, 0.3002], ["Ga", 0.5071, 0.5507, 0.5937], ["O", 0.0509, 0.5622, 0.0857], ["Nb", 0.6499, 0.6807, 0.7492], ["Nb", 0.2732, 0.3305, 0.8126], ["O", 0.297, 0.992, 0.4172], ["O", 0.8191, 0.1273, 0.5011], ["O", 0.7579, 0.1981, 0.8866], ["O", 0.0411, 0.001, 0.4951]]}, "structure_after_r2scan": {"lattice_angstrom": [[11.741, -0.106, 0.172], [-0.106, 11.511, 0.054], [0.172, 0.054, 11.507]], "sites_fractional": [["Nb", 0.7288, 0.7325, 0.4566], ["Ga", 0.2687, 0.3064, 0.1242], ["Nb", 0.9108, 0.617, 0.0427], ["O", 0.2789, 0.6332, 0.3428], ["Ga", 0.3488, 0.1053, 0.3061], ["O", 0.4741, 0.7204, 0.2225], ["Ga", 0.5824, 0.4, 0.7957], ["O", 0.3604, 0.5476, 0.532], ["O", 0.6885, 0.579, 0.3688], ["O", 0.3904, 0.7349, 0.9008], ["O", 0.2558, 0.2905, 0.9685], ["Nb", 0.8114, 0.3169, 0.9896], ["O", 0.814, 0.475, 0.0586], ["O", 0.9311, 0.4792, 0.6769], ["O", 0.535, 0.4191, 0.4975], ["O", 0.9335, 0.215, 0.7106], ["O", 0.1822, 0.0826, 0.2807], ["O", 0.3902, 0.9297, 0.0766], ["Ga", 0.7242, 0.0666, 0.116], ["Nb", 0.1264, 0.9468, 0.3783], ["Ga", 0.4976, 0.867, 0.1733], ["Ga", 0.0632, 0.1552, 0.2011], ["O", 0.6607, 0.3963, 0.9362], ["O", 0.9203, 0.6535, 0.8945], ["Nb", 0.6159, 0.1374, 0.8472], ["O", 0.0072, 0.7425, 0.6863], ["O", 0.4763, 0.5527, 0.0473], ["Ga", 0.1986, 0.5548, 0.0401], ["Nb", 0.2582, 0.6762, 0.5062], ["O", 0.2477, 0.7207, 0.6829], ["O", 0.1734, 0.8045, 0.4364], ["O", 0.3973, 0.2261, 0.399], ["O", 0.135, 0.2974, 0.2135], ["O", 0.2848, 0.9008, 0.8523], ["O", 0.6219, 0.4382, 0.1783], ["Nb", 0.9643, 0.6153, 0.5963], ["O", 0.8807, 0.676, 0.468], ["Nb", 0.9398, 0.1069, 0.5948], ["O", 0.6739, 0.8277, 0.3396], ["Nb", 0.6363, 0.533, 0.0444], ["Nb", 0.6183, 0.4408, 0.3454], ["O", 0.9481, 0.344, 0.9142], ["O", 0.1475, 0.8602, 0.0507], ["O", 0.0485, 0.2233, 0.5174], ["O", 0.8354, 0.9708, 0.0575], ["Nb", 0.0688, 0.3261, 0.3913], ["Nb", 0.9022, 0.8287, 0.7848], ["O", 0.2803, 0.6818, 0.0987], ["O", 0.6195, 0.6148, 0.8891], ["O", 0.8091, 0.216, 0.1131], ["O", 0.3665, 0.1791, 0.1551], ["Nb", 0.0075, 0.9196, 0.0781], ["O", 0.4464, 0.0971, 0.8889], ["O", 0.7219, 0.6686, 0.0794], ["O", 0.6354, 0.9071, 0.1088], ["O", 0.1407, 0.3824, 0.7545], ["O", 0.9548, 0.2085, 0.3073], ["O", 0.1149, 0.5971, 0.5421], ["O", 0.3458, 0.3328, 0.6311], ["O", 0.2189, 0.3866, 0.4218], ["O", 0.5989, 0.1217, 0.0317], ["Ga", 0.6306, 0.935, 0.6294], ["O", 0.5531, 0.9915, 0.5034], ["O", 0.3847, 0.9623, 0.6726], ["Ga", 0.9885, 0.3557, 0.7572], ["Nb", 0.3729, 0.7925, 0.7381], ["Ga", 0.2931, 0.8214, 0.0026], ["O", 0.8006, 0.6831, 0.6938], ["O", 0.4572, 0.6333, 0.7316], ["O", 0.0267, 0.92, 0.2544], ["O", 0.6315, 0.5097, 0.6923], ["O", 0.5577, 0.8239, 0.7245], ["O", 0.3904, 0.7836, 0.5338], ["Ga", 0.4001, 0.9419, 0.5142], ["Nb", 0.3743, 0.5922, 0.2201], ["Ga", 0.8046, 0.1917, 0.353], ["O", 0.4815, 0.9937, 0.278], ["O", 0.7527, 0.8145, 0.8681], ["O", 0.2521, 0.1758, 0.7709], ["O", 0.7457, 0.8622, 0.5537], ["O", 0.6087, 0.6767, 0.5586], ["O", 0.0399, 0.0797, 0.0703], ["O", 0.9077, 0.7713, 0.1045], ["O", 0.4316, 0.417, 0.8357], ["O", 0.719, 0.0771, 0.2813], ["O", 0.5782, 0.2512, 0.7453], ["Ga", 0.3261, 0.0463, 0.7977], ["Ga", 0.7531, 0.8284, 0.0355], ["Ga", 0.6188, 0.9766, 0.3555], ["Nb", 0.3664, 0.364, 0.4787], ["O", 0.9067, 0.9683, 0.695], ["O", 0.978, 0.4402, 0.418], ["O", 0.7182, 0.3204, 0.3632], ["O", 0.2544, 0.5228, 0.8971], ["O", 0.9824, 0.8834, 0.9041], ["O", 0.6651, 0.0284, 0.7477], ["Ga", 0.4431, 0.0831, 0.0507], ["Ga", 0.4064, 0.5716, 0.8926], ["O", 0.2813, 0.4639, 0.1457], ["O", 0.447, 0.4725, 0.3099], ["Ga", 0.5067, 0.5521, 0.5934], ["O", 0.0501, 0.5593, 0.0815], ["Nb", 0.6499, 0.6829, 0.747], ["Nb", 0.2746, 0.3333, 0.8114], ["O", 0.2941, 0.9993, 0.4233], ["O", 0.8168, 0.1277, 0.5036], ["O", 0.7579, 0.2012, 0.8844], ["O", 0.0382, 1.0, 0.4973]]}, "run_times": ["r²SCAN and HSE06 on the channel's crystal in our DFT code (8 atoms): 8 s on 16 vCPUs (Intel Xeon).", "melt and quench of the insulator on the channel with PET-MAD, 10 runs (282 atoms): 918 to 2,003 s each on 16 vCPUs (AMD EPYC, Intel Xeon).", "r²SCAN relaxation of the stack in our DFT code, 10 runs (378 atoms): 233 to 570 s each on 16 vCPUs (AMD EPYC, Intel Xeon).", "melt, quench and vibrations of the glass with PET-MAD, on its energy's gradient, 6 runs (108 atoms): 2,719 to 3,807 s each on 4 vCPUs (AMD EPYC).", "r²SCAN relaxation of the glass in our DFT code, 6 runs (108 atoms): 128 to 1,104 s each on 16 vCPUs (AMD EPYC, Intel Xeon).", "levels of the glass in our DFT code, once with HSE06 and twice with dielectric-dependent PBE0, 6 runs (108 atoms): 348 to 615 s each on 16 vCPUs (AMD EPYC, Intel Xeon)."]}